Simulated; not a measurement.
{"formula": "Li2RhF6", "space_group": "P4_2/mnm", "property": "band gap and magnetic moments under pressure", "method": {"name": "r²SCAN, from cells of slightly less and more volume with the shape and atoms relaxed, at 0 K", "program": "dft", "known_error": "In our tests of r²SCAN on nine mostly stiff crystals without moments, the gap's dE/d ln V was on average 1.0 eV from the measured one and its dE/dP 7 meV per GPa, though a soft crystal's error per GPa can be many times that, and those tests say nothing of a magnet's slopes."}, "notes": ["The remaining notes are on the crystal's structure and ground state.", "r²SCAN can choose the wrong magnetic order, or give one to a crystal that really has none."], "caution": "Some of these results are doubtful; see the notes after them.", "structure": {"cell": {"a": 4.609, "c": 9.041}, "sites": [["Li", "4e", 0, 0, 0.3335], ["Rh", "2a", 0, 0, 0], ["F", "4f", 0.2917, 0.2917, 0], ["F", "8j", 0.3042, 0.3042, 0.3401]], "relaxed_in": "r²SCAN", "starting_structure": "a measured one from the Crystallography Open Database"}, "values": {"gap_slope_with_pressure_meV_per_GPa": -8.5, "gap_slope_with_log_volume_eV": 0.48, "least_direct_gap_slope_with_log_volume_eV": 0.45, "log_moment_slope_with_log_volume": 0.05, "hydrostatic_bulk_modulus_GPa": 56.8}, "ground_state": {"method": "r²SCAN", "program": "dft", "energy_above_hull_meV_per_atom": 0, "band_gap_eV": 0.29, "magnetic_order": "ferromagnetic", "kind_of_order_is_decided_in_this_method": false}, "notes_on_the_results": {"notes": ["With 1% less and more volume (steps of 0.01 in ln V), and the shape and atoms relaxed, in the same magnetic order, the pressure changes by +0.59 and −0.55 GPa, which is a bulk modulus of 56.8 GPa. Each 1% of volume changes a by 0.34% and c by 0.32%.", "The r²SCAN gap changes by −5 meV when squeezed and by +5 meV when stretched, so dE/d ln V is 0.48 eV and dE/dP is −8.5 meV per GPa.", "The least direct gap changes by −5 meV when squeezed and by +4 meV when stretched, so its dE/d ln V is 0.45 eV and its dE/dP is −8.0 meV per GPa.", "The integral of the spin density's size, which is 0.12 μB per atom, changes by −0.05% when squeezed and by +0.05% when stretched, so d ln m/d ln V is 0.05. The net moment doesn't change.", "Its elastic constants didn't settle whether the structure is mechanically stable, and these results are for it with its symmetry kept.", "A slope of under 1 eV in the volume is within the method's error, so even its sign is unsure.", "The remaining notes are on the crystal's structure and ground state.", "The magnetic order is undecided, since the lowest states are too close to rank with confidence.", "The gap depends on the order: in r²SCAN and on the same k-points, another state, with opposed spins and no net moment, has a gap that is 0.16 eV wider.", "Without a U, the gap in r²SCAN of a compound with moments on an open d shell can be several times too narrow.", "The ground state leaves out spin–orbit coupling, which is strong on Rh, and can change or remove the moments, and with them the order and any gap."]}, "run_times": {"this_property": ["r²SCAN relaxation in a fixed cell, 5 runs (18 atoms, 192 k-points, spin-polarised): from 10 s (1 step) to 27 s (3 steps) on 16 vCPUs, summing to 79 s.", "r²SCAN single point with band energies, 2 runs (18 atoms, 192 k-points, bands at 73 k-points, spin-polarised): 11 s each on 16 vCPUs (AMD EPYC).", "Together these used 27 vCPU-minutes."]}}